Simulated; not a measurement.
{"series": "Core levels of the products of the adsorption of the metal carbonyls on bare NiAl(110)", "what_changes": "the metal", "about": "These values are gathered from the members' own records, and the series may have further members that aren't given here. A pair of members is compared in the methods that have both. The methods disagree on it if two put it in opposite orders, each by more than any stated margin, and it's otherwise too close to tell if one is within that margin. Signs are counted likewise. A percentage is null where the mean size is within the margin. Agreement between methods doesn't show that they're right.", "quantities": [{"quantity": "shift of the named atom's line from the free molecule's, in eV", "methods_and_checks": ["Plane-wave PAW DFT in VASP 6.6.1, as the difference of total energies with and without a core hole, corrected on a surface for the hole's periodic images. Each functional takes the same structure, which r²SCAN+rVV10 in our DFT code relaxed, mostly from a learned potential's proposal. Each element's binding energies are tied to one measured line, so the functionals' agreement on their size shows little, and it's their changes between members that test them. The runs have a frozen core, and on our test molecules r²SCAN's 2p shifts of Al, Si, P and S were on average 6 to 7% larger than all-electron PySCF's, by up to 0.6 eV, and some metals' were off by as large a share or more. A small shift whose initial- and final-state parts nearly cancel can be off by a larger one. A member with unlike atoms of an element gives the sort that its note names. Unless the quantity names an element, that atom can be of another element from one member to the next, as the one that binds comes first. Outside metals each face has its own zero, its vacuum level, so a change of binding energy between faces includes that of their potentials, and spectra wouldn't show it as it stands. Members can differ in their site and coverage, and their own records have the known errors."], "members": [{"member": "Cr(CO)6", "note": "2p3/2 of Cr in C5CrO5, bonded to 5 C and O; counted from free Cr(CO)6's Cr bonded to 6 C; its sort is unchecked against measurements", "r²SCAN": -2.7, "RPBE": -2.76, "PBEsol": -2.71}, {"member": "Ni(CO)4", "note": "2p3/2 of Ni in C3NiO3, bonded to 3 C, and to 2 Ni and Al of the surface; counted from free Ni(CO)4's Ni bonded to 4 C; its sort is unchecked against measurements", "r²SCAN": -3.22, "RPBE": -3.27, "PBEsol": -3.21}, {"member": "Mo(CO)6", "note": "", "r²SCAN": -1.77, "RPBE": -1.85, "PBEsol": -1.78}], "agreement": {"margin": 0.1, "all methods": {"on_each_member's_sign": {"agree": 3, "disagree": 0}, "on_each_pair's_order": {"agree": 3, "disagree": 0}}, "RPBE against r²SCAN": {"on_each_member's_sign": {"agree": 3, "disagree": 0}, "on_each_pair's_order": {"agree": 3, "disagree": 0}, "mean_difference": -0.0633, "mean_absolute_difference_as_percent_of_the_mean_size": 2.5, "mean_absolute_difference_in_changes_between_members_as_percent_of_their_mean_size": 2.1}, "PBEsol against r²SCAN": {"on_each_member's_sign": {"agree": 3, "disagree": 0}, "on_each_pair's_order": {"agree": 3, "disagree": 0}, "mean_difference": -0.00333, "mean_absolute_difference_as_percent_of_the_mean_size": 0.4, "mean_absolute_difference_in_changes_between_members_as_percent_of_their_mean_size": 1.4}}}, {"quantity": "O 1s binding energy from the Fermi level, in eV", "methods_and_checks": ["Plane-wave PAW DFT in VASP 6.6.1, as the difference of total energies with and without a core hole, corrected on a surface for the hole's periodic images. Each functional takes the same structure, which r²SCAN+rVV10 in our DFT code relaxed, mostly from a learned potential's proposal. Each element's binding energies are tied to one measured line, so the functionals' agreement on their size shows little, and it's their changes between members that test them. The runs have a frozen core, and on our test molecules r²SCAN's 2p shifts of Al, Si, P and S were on average 6 to 7% larger than all-electron PySCF's, by up to 0.6 eV, and some metals' were off by as large a share or more. A small shift whose initial- and final-state parts nearly cancel can be off by a larger one. A member with unlike atoms of an element gives the sort that its note names. Unless the quantity names an element, that atom can be of another element from one member to the next, as the one that binds comes first. Outside metals each face has its own zero, its vacuum level, so a change of binding energy between faces includes that of their potentials, and spectra wouldn't show it as it stands. Members can differ in their site and coverage, and their own records have the known errors."], "members": [{"member": "Cr(CO)6", "note": "1s of O in C5CrO5, bonded to Cr, and to 2 Al and Ni of the surface; its sort is unchecked against measurements", "r²SCAN": 530.05, "RPBE": 530.05, "PBEsol": 530.26}, {"member": "Ni(CO)4", "note": "1s of O in C3NiO3, bonded to C; the mean of 2 at 531.36 and 1 at 532.84 in r²SCAN; its own record has a doubt; its sort is unchecked against measurements", "r²SCAN": 531.86, "RPBE": 531.84, "PBEsol": 531.93}, {"member": "Mo(CO)6", "note": "1s of O in CO, bonded to C; its sort is unchecked against measurements", "r²SCAN": 532.34, "RPBE": 532.29, "PBEsol": 532.39}, {"member": "W(CO)6", "note": "1s of O in C5O5W, bonded to C, and to Al of the surface; its sort is unchecked against measurements", "r²SCAN": 531.78, "RPBE": 531.75, "PBEsol": 531.89}], "agreement": {"margin": 0.1, "all methods": {"on_each_member's_sign": {"agree": 4, "disagree": 0}, "on_each_pair's_order": {"agree": 5, "disagree": 0, "too_close_to_tell": 1}}, "RPBE against r²SCAN": {"on_each_member's_sign": {"agree": 4, "disagree": 0}, "on_each_pair's_order": {"agree": 5, "disagree": 0, "too_close_to_tell": 1}, "mean_difference": -0.025, "mean_absolute_difference_as_percent_of_the_mean_size": 0.0, "mean_absolute_difference_in_changes_between_members_as_percent_of_their_mean_size": 2.3}, "PBEsol against r²SCAN": {"on_each_member's_sign": {"agree": 4, "disagree": 0}, "on_each_pair's_order": {"agree": 5, "disagree": 0, "too_close_to_tell": 1}, "mean_difference": 0.11, "mean_absolute_difference_as_percent_of_the_mean_size": 0.0, "mean_absolute_difference_in_changes_between_members_as_percent_of_their_mean_size": 7.5}}}, {"quantity": "C 1s binding energy from the Fermi level, in eV", "methods_and_checks": ["Plane-wave PAW DFT in VASP 6.6.1, as the difference of total energies with and without a core hole, corrected on a surface for the hole's periodic images. Each functional takes the same structure, which r²SCAN+rVV10 in our DFT code relaxed, mostly from a learned potential's proposal. Each element's binding energies are tied to one measured line, so the functionals' agreement on their size shows little, and it's their changes between members that test them. The runs have a frozen core, and on our test molecules r²SCAN's 2p shifts of Al, Si, P and S were on average 6 to 7% larger than all-electron PySCF's, by up to 0.6 eV, and some metals' were off by as large a share or more. A small shift whose initial- and final-state parts nearly cancel can be off by a larger one. A member with unlike atoms of an element gives the sort that its note names. Unless the quantity names an element, that atom can be of another element from one member to the next, as the one that binds comes first. Outside metals each face has its own zero, its vacuum level, so a change of binding energy between faces includes that of their potentials, and spectra wouldn't show it as it stands. Members can differ in their site and coverage, and their own records have the known errors."], "members": [{"member": "Cr(CO)6", "note": "1s of C in C5CrO5, bonded to Cr, and to 2 Ni and 2 Al of the surface; its sort is unchecked against measurements", "r²SCAN": 282.69, "RPBE": 282.86, "PBEsol": 283.1}, {"member": "Ni(CO)4", "note": "1s of C in CO, bonded to O, and to Ni of the surface; its sort is unchecked against measurements", "r²SCAN": 286.19, "RPBE": 286.01, "PBEsol": 286.22}, {"member": "Mo(CO)6", "note": "1s of C in CO, bonded to O, and to Ni of the surface; its sort is unchecked against measurements", "r²SCAN": 286.15, "RPBE": 285.97, "PBEsol": 286.19}, {"member": "W(CO)6", "note": "1s of C in CO, bonded to O, and to Ni of the surface; its sort is unchecked against measurements", "r²SCAN": 286.13, "RPBE": 285.95, "PBEsol": 286.17}], "agreement": {"margin": 0.1, "all methods": {"on_each_member's_sign": {"agree": 4, "disagree": 0}, "on_each_pair's_order": {"agree": 3, "disagree": 0, "too_close_to_tell": 3}}, "RPBE against r²SCAN": {"on_each_member's_sign": {"agree": 4, "disagree": 0}, "on_each_pair's_order": {"agree": 3, "disagree": 0, "too_close_to_tell": 3}, "mean_difference": -0.0925, "mean_absolute_difference_as_percent_of_the_mean_size": 0.1, "mean_absolute_difference_in_changes_between_members_as_percent_of_their_mean_size": 10.0}, "PBEsol against r²SCAN": {"on_each_member's_sign": {"agree": 4, "disagree": 0}, "on_each_pair's_order": {"agree": 3, "disagree": 0, "too_close_to_tell": 3}, "mean_difference": 0.13, "mean_absolute_difference_as_percent_of_the_mean_size": 0.0, "mean_absolute_difference_in_changes_between_members_as_percent_of_their_mean_size": 10.8}}}, {"quantity": "shift from the substrate's own line, of a surface atom that the species has changed, in eV", "methods_and_checks": ["Plane-wave PAW DFT in VASP 6.6.1, as the difference of total energies with and without a core hole, corrected on a surface for the hole's periodic images. Each functional takes the same structure, which r²SCAN+rVV10 in our DFT code relaxed, mostly from a learned potential's proposal. Each element's binding energies are tied to one measured line, so the functionals' agreement on their size shows little, and it's their changes between members that test them. The runs have a frozen core, and on our test molecules r²SCAN's 2p shifts of Al, Si, P and S were on average 6 to 7% larger than all-electron PySCF's, by up to 0.6 eV, and some metals' were off by as large a share or more. A small shift whose initial- and final-state parts nearly cancel can be off by a larger one. A member with unlike atoms of an element gives the sort that its note names. Unless the quantity names an element, that atom can be of another element from one member to the next, as the one that binds comes first. Outside metals each face has its own zero, its vacuum level, so a change of binding energy between faces includes that of their potentials, and spectra wouldn't show it as it stands. Members can differ in their site and coverage, and their own records have the known errors."], "members": [{"member": "Cr(CO)6", "note": "2p3/2 of surface Al bonded to 6 Ni and 4 Al, and to O and C of the species; its sort is unchecked against measurements", "r²SCAN": 0.6, "RPBE": 0.55, "PBEsol": 0.53}, {"member": "Ni(CO)4", "note": "2p3/2 of surface Ni bonded to 6 Al and 4 Ni, and to C of the species; its sort is unchecked against measurements", "r²SCAN": 0.9, "RPBE": 0.84, "PBEsol": 0.83}, {"member": "Mo(CO)6", "note": "2p3/2 of surface Ni bonded to 6 Al and 4 Ni, and to C of the species; its sort is unchecked against measurements", "r²SCAN": 0.88, "RPBE": 0.83, "PBEsol": 0.81}, {"member": "W(CO)6", "note": "2p3/2 of surface Ni bonded to 6 Al and 4 Ni, and to C of the species; the mean of 1 at 0.34 and 1 at 0.86 in r²SCAN; its sort is unchecked against measurements", "r²SCAN": 0.6, "RPBE": 0.56, "PBEsol": 0.54}], "agreement": {"margin": 0.1, "all methods": {"on_each_member's_sign": {"agree": 4, "disagree": 0}, "on_each_pair's_order": {"agree": 4, "disagree": 0, "too_close_to_tell": 2}}, "RPBE against r²SCAN": {"on_each_member's_sign": {"agree": 4, "disagree": 0}, "on_each_pair's_order": {"agree": 4, "disagree": 0, "too_close_to_tell": 2}, "mean_difference": -0.05, "mean_absolute_difference_as_percent_of_the_mean_size": 6.7, "mean_absolute_difference_in_changes_between_members_as_percent_of_their_mean_size": 5.1}, "PBEsol against r²SCAN": {"on_each_member's_sign": {"agree": 4, "disagree": 0}, "on_each_pair's_order": {"agree": 4, "disagree": 0, "too_close_to_tell": 2}, "mean_difference": -0.0675, "mean_absolute_difference_as_percent_of_the_mean_size": 9.1, "mean_absolute_difference_in_changes_between_members_as_percent_of_their_mean_size": 2.5}}}]}